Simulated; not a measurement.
{"series": "Ta on Sn in SnO₂", "what_changes": "the dopant's concentration, and with it the shape of its ordered array", "about": "These values are gathered from the members' own records, and the series may have further members that aren't given here. A pair of members is compared in the methods that have both. The methods disagree on it if two put it in opposite orders, each by more than any stated margin, and it's otherwise too close to tell if one is within that margin. Signs are counted likewise. A percentage is null where the mean size is within the margin. Agreement between methods doesn't show that they're right.", "quantities": [{"quantity": "free electrons for each dopant, with holes negative", "methods_and_checks": ["Plane-wave PAW calculations in VASP 6.6.1 (our patched build) of ordered supercells with the undoped lattice, on r²SCAN's structures (with rVV10 in a layered host), with no spin–orbit coupling. Our own script unfolds their bands onto the host's."], "members": [{"member": "2.08% of the Sn sites (5.7×10²⁰ cm⁻³)", "r²SCAN": 1.0, "TASK": 1.0, "LAK": 1.0}, {"member": "3.12% of the Sn sites (8.6×10²⁰ cm⁻³)", "note": "In HSE06, r²SCAN, TASK and LAK its effect on the Fermi level is uncertain.", "HSE06": 1.0, "r²SCAN": 1.0, "TASK": 1.0, "LAK": 1.0}, {"member": "4.17% of the Sn sites (1.1×10²¹ cm⁻³)", "note": "In HSE06, r²SCAN, TASK and LAK its effect on the Fermi level is uncertain.", "HSE06": 1.0, "r²SCAN": 1.0, "TASK": 1.0, "LAK": 1.0}, {"member": "6.25% of the Sn sites (1.7×10²¹ cm⁻³)", "note": "In TASK and LAK its own states pin the Fermi level, so its carriers are a rough estimate, which is very sensitive to its bonds and the k-mesh. In HSE06, r²SCAN, TASK and LAK its effect on the Fermi level is uncertain. In r²SCAN it mixes so much with the band that its mass is rough.", "HSE06": 1.0, "r²SCAN": 1.0, "TASK": 0.74, "LAK": 0.77}], "agreement": {"margin": 0.15, "all methods": {"on_each_member's_sign": {"agree": 4, "disagree": 0}, "on_each_pair's_order": {"agree": 0, "disagree": 0, "too_close_to_tell": 6}}, "TASK against r²SCAN": {"on_each_member's_sign": {"agree": 4, "disagree": 0}, "on_each_pair's_order": {"agree": 0, "disagree": 0, "too_close_to_tell": 6}, "mean_difference": -0.065, "mean_absolute_difference_as_percent_of_the_mean_size": 6.5, "mean_absolute_difference_in_changes_between_members_as_percent_of_their_mean_size": null}, "LAK against r²SCAN": {"on_each_member's_sign": {"agree": 4, "disagree": 0}, "on_each_pair's_order": {"agree": 0, "disagree": 0, "too_close_to_tell": 6}, "mean_difference": -0.0575, "mean_absolute_difference_as_percent_of_the_mean_size": 5.8, "mean_absolute_difference_in_changes_between_members_as_percent_of_their_mean_size": null}, "HSE06 against r²SCAN": {"on_each_member's_sign": {"agree": 3, "disagree": 0}, "on_each_pair's_order": {"agree": 0, "disagree": 0, "too_close_to_tell": 3}, "mean_difference": 0.0, "mean_absolute_difference_as_percent_of_the_mean_size": 0.0, "mean_absolute_difference_in_changes_between_members_as_percent_of_their_mean_size": null}}}, {"quantity": "the change in the gap between the host's band edges, at the undoped lattice, in eV", "methods_and_checks": ["Plane-wave PAW calculations in VASP 6.6.1 (our patched build) of ordered supercells with the undoped lattice, on r²SCAN's structures (with rVV10 in a layered host), with no spin–orbit coupling. Our own script unfolds their bands onto the host's. None of these functionals has the carriers' dynamical screening, which narrows a real doped crystal's gap, and only the hybrid has part of their exchange. The gap's narrowing by carriers missed our check: for Si in β-Ga₂O₃ and Zn in GaAs, HSE06 gave only about 12% of that inferred from measurements, and the meta-GGAs about 5%. For 11 isovalent dopants in tetrahedral hosts and In₂O₃, HSE06's change of gap, with the lattice free, always had the measured sign, and a median error of 0.02 eV, or 18% (15 to 34% in the meta-GGAs). It missed our check on the differences between one host's dopants. The array's shape matters. For 147 dopants in two shapes of cell, scaled to one concentration, r²SCAN's change of gap differed by a median of 0.012 eV (28% of it), and for one in ten by over 0.04 eV, or more than its own size. The edges are the host's own, at Γ and at Γ, and each is the mean of any states that the dopant splits, at one k-point of the cell. Its own states, a split-off one or another valley may lie further into the gap."], "members": [{"member": "2.08% of the Sn sites (5.7×10²⁰ cm⁻³)", "r²SCAN": 0.053, "TASK": 0.047, "LAK": 0.049}, {"member": "3.12% of the Sn sites (8.6×10²⁰ cm⁻³)", "note": "In HSE06, r²SCAN, TASK and LAK its effect on the Fermi level is uncertain.", "HSE06": 0.003, "r²SCAN": 0.086, "TASK": 0.075, "LAK": 0.08}, {"member": "4.17% of the Sn sites (1.1×10²¹ cm⁻³)", "note": "In HSE06, r²SCAN, TASK and LAK its effect on the Fermi level is uncertain.", "HSE06": 0.011, "r²SCAN": 0.119, "TASK": 0.108, "LAK": 0.112}, {"member": "6.25% of the Sn sites (1.7×10²¹ cm⁻³)", "note": "In TASK and LAK its own states pin the Fermi level, so its carriers are a rough estimate, which is very sensitive to its bonds and the k-mesh. In HSE06, r²SCAN, TASK and LAK its effect on the Fermi level is uncertain. In r²SCAN it mixes so much with the band that its mass is rough.", "HSE06": 0.029, "r²SCAN": 0.177, "TASK": 0.162, "LAK": 0.168}], "agreement": {"margin": 0.01, "all methods": {"on_each_member's_sign": {"agree": 3, "disagree": 0, "too_close_to_tell": 1}, "on_each_pair's_order": {"agree": 5, "disagree": 0, "too_close_to_tell": 1}}, "TASK against r²SCAN": {"on_each_member's_sign": {"agree": 4, "disagree": 0}, "on_each_pair's_order": {"agree": 6, "disagree": 0}, "mean_difference": -0.0107, "mean_absolute_difference_as_percent_of_the_mean_size": 9.9, "mean_absolute_difference_in_changes_between_members_as_percent_of_their_mean_size": 6.7}, "LAK against r²SCAN": {"on_each_member's_sign": {"agree": 4, "disagree": 0}, "on_each_pair's_order": {"agree": 6, "disagree": 0}, "mean_difference": -0.0065, "mean_absolute_difference_as_percent_of_the_mean_size": 6.0, "mean_absolute_difference_in_changes_between_members_as_percent_of_their_mean_size": 4.0}, "HSE06 against r²SCAN": {"on_each_member's_sign": {"agree": 2, "disagree": 0, "too_close_to_tell": 1}, "on_each_pair's_order": {"agree": 2, "disagree": 0, "too_close_to_tell": 1}, "mean_difference": -0.113, "mean_absolute_difference_as_percent_of_the_mean_size": 88.7, "mean_absolute_difference_in_changes_between_members_as_percent_of_their_mean_size": 71.4}}}, {"quantity": "the change in the gap once the lattice is free, in eV", "methods_and_checks": ["Plane-wave PAW calculations in VASP 6.6.1 (our patched build) of ordered supercells with the undoped lattice, on r²SCAN's structures (with rVV10 in a layered host), with no spin–orbit coupling. Our own script unfolds their bands onto the host's. None of these functionals has the carriers' dynamical screening, which narrows a real doped crystal's gap, and only the hybrid has part of their exchange. The gap's narrowing by carriers missed our check: for Si in β-Ga₂O₃ and Zn in GaAs, HSE06 gave only about 12% of that inferred from measurements, and the meta-GGAs about 5%. For 11 isovalent dopants in tetrahedral hosts and In₂O₃, HSE06's change of gap, with the lattice free, always had the measured sign, and a median error of 0.02 eV, or 18% (15 to 34% in the meta-GGAs). It missed our check on the differences between one host's dopants. The array's shape matters. For 147 dopants in two shapes of cell, scaled to one concentration, r²SCAN's change of gap differed by a median of 0.012 eV (28% of it), and for one in ten by over 0.04 eV, or more than its own size. The edges are the host's own, at Γ and at Γ, and each is the mean of any states that the dopant splits, at one k-point of the cell. Its own states, a split-off one or another valley may lie further into the gap. To that is added the undoped host's change of gap, in r²SCAN, under the strain that would free the doped cell."], "members": [{"member": "2.08% of the Sn sites (5.7×10²⁰ cm⁻³)", "r²SCAN": 0.016, "TASK": 0.01, "LAK": 0.012}, {"member": "3.12% of the Sn sites (8.6×10²⁰ cm⁻³)", "note": "In HSE06, r²SCAN, TASK and LAK its effect on the Fermi level is uncertain.", "HSE06": -0.053, "r²SCAN": 0.03, "TASK": 0.02, "LAK": 0.025}, {"member": "4.17% of the Sn sites (1.1×10²¹ cm⁻³)", "note": "In HSE06, r²SCAN, TASK and LAK its effect on the Fermi level is uncertain.", "HSE06": -0.059, "r²SCAN": 0.049, "TASK": 0.038, "LAK": 0.042}, {"member": "6.25% of the Sn sites (1.7×10²¹ cm⁻³)", "note": "In TASK and LAK its own states pin the Fermi level, so its carriers are a rough estimate, which is very sensitive to its bonds and the k-mesh. In HSE06, r²SCAN, TASK and LAK its effect on the Fermi level is uncertain. In r²SCAN it mixes so much with the band that its mass is rough.", "HSE06": -0.071, "r²SCAN": 0.076, "TASK": 0.061, "LAK": 0.068}], "agreement": {"margin": 0.01, "all methods": {"on_each_member's_sign": {"agree": 0, "disagree": 3, "too_close_to_tell": 1}, "on_each_pair's_order": {"agree": 2, "disagree": 2, "too_close_to_tell": 2}}, "TASK against r²SCAN": {"on_each_member's_sign": {"agree": 3, "disagree": 0, "too_close_to_tell": 1}, "on_each_pair's_order": {"agree": 5, "disagree": 0, "too_close_to_tell": 1}, "mean_difference": -0.0105, "mean_absolute_difference_as_percent_of_the_mean_size": 24.6, "mean_absolute_difference_in_changes_between_members_as_percent_of_their_mean_size": 14.1}, "LAK against r²SCAN": {"on_each_member's_sign": {"agree": 4, "disagree": 0}, "on_each_pair's_order": {"agree": 6, "disagree": 0}, "mean_difference": -0.006, "mean_absolute_difference_as_percent_of_the_mean_size": 14.0, "mean_absolute_difference_in_changes_between_members_as_percent_of_their_mean_size": 7.0}, "HSE06 against r²SCAN": {"on_each_member's_sign": {"agree": 0, "disagree": 3}, "on_each_pair's_order": {"agree": 0, "disagree": 2, "too_close_to_tell": 1}, "mean_difference": -0.113, "mean_absolute_difference_as_percent_of_the_mean_size": 218.1, "mean_absolute_difference_in_changes_between_members_as_percent_of_their_mean_size": 139.1}}}, {"quantity": "the Fermi level's depth into the conduction band, in eV", "methods_and_checks": ["Plane-wave PAW calculations in VASP 6.6.1 (our patched build) of ordered supercells with the undoped lattice, on r²SCAN's structures (with rVV10 in a layered host), with no spin–orbit coupling. Our own script unfolds their bands onto the host's. The rise of the absorption edge, or of the Fermi level over the valence edge, missed our check: for 10 donors in oxides and GaN, HSE06's was always above the measured one, by a median of 0.24 eV, or 82%, and the meta-GGAs' by 0.23 to 0.29 eV. It had the right order in 39 of the 41 pairs of one lab's samples that differ by over 0.05 eV. Between two shapes of cell, for 120 donors and acceptors in r²SCAN, the dopant's effect on the Fermi level differed by a median of 0.006 eV (2% of its depth), and for one in ten by over 0.04 eV (9%). Its effect on the mass differed by under 4% of the mass for nine in ten."], "members": [{"member": "2.08% of the Sn sites (5.7×10²⁰ cm⁻³)", "r²SCAN": 0.878, "TASK": 0.808, "LAK": 0.843}, {"member": "3.12% of the Sn sites (8.6×10²⁰ cm⁻³)", "note": "In HSE06, r²SCAN, TASK and LAK its effect on the Fermi level is uncertain.", "HSE06": 1.118, "r²SCAN": 1.076, "TASK": 0.996, "LAK": 1.039}, {"member": "4.17% of the Sn sites (1.1×10²¹ cm⁻³)", "note": "In HSE06, r²SCAN, TASK and LAK its effect on the Fermi level is uncertain.", "HSE06": 1.303, "r²SCAN": 1.24, "TASK": 1.164, "LAK": 1.201}, {"member": "6.25% of the Sn sites (1.7×10²¹ cm⁻³)", "note": "In TASK and LAK its own states pin the Fermi level, so its carriers are a rough estimate, which is very sensitive to its bonds and the k-mesh. In HSE06, r²SCAN, TASK and LAK its effect on the Fermi level is uncertain. In r²SCAN it mixes so much with the band that its mass is rough.", "HSE06": 1.532, "r²SCAN": 1.426, "TASK": 1.278, "LAK": 1.346}], "agreement": {"margin": 0.03, "all methods": {"on_each_member's_sign": {"agree": 4, "disagree": 0}, "on_each_pair's_order": {"agree": 6, "disagree": 0}}, "TASK against r²SCAN": {"on_each_member's_sign": {"agree": 4, "disagree": 0}, "on_each_pair's_order": {"agree": 6, "disagree": 0}, "mean_difference": -0.0935, "mean_absolute_difference_as_percent_of_the_mean_size": 8.1, "mean_absolute_difference_in_changes_between_members_as_percent_of_their_mean_size": 13.2}, "LAK against r²SCAN": {"on_each_member's_sign": {"agree": 4, "disagree": 0}, "on_each_pair's_order": {"agree": 6, "disagree": 0}, "mean_difference": -0.0477, "mean_absolute_difference_as_percent_of_the_mean_size": 4.1, "mean_absolute_difference_in_changes_between_members_as_percent_of_their_mean_size": 7.6}, "HSE06 against r²SCAN": {"on_each_member's_sign": {"agree": 3, "disagree": 0}, "on_each_pair's_order": {"agree": 3, "disagree": 0}, "mean_difference": 0.0703, "mean_absolute_difference_as_percent_of_the_mean_size": 5.6, "mean_absolute_difference_in_changes_between_members_as_percent_of_their_mean_size": 18.3}}}, {"quantity": "the electrons' optical mass, in free electron masses", "methods_and_checks": ["Plane-wave PAW calculations in VASP 6.6.1 (our patched build) of ordered supercells with the undoped lattice, on r²SCAN's structures (with rVV10 in a layered host), with no spin–orbit coupling. Our own script unfolds their bands onto the host's. The masses missed our check against measured plasma energies: for 10 pairs of host and dopant, HSE06's median error was 32%, and the meta-GGAs' 19 to 34%. In HSE06, Mo in In₂O₃ got no mass, and counts as a miss. P in Ge was within 1%, Sn in In₂O₃ about 10% too light, C in GaAs 45% too heavy, and Nb in SrTiO₃ 65% too light. Two labs' masses for Al in ZnO themselves differ by a factor of 1.8. Between two shapes of cell, for 120 donors and acceptors in r²SCAN, the dopant's effect on the Fermi level differed by a median of 0.006 eV (2% of its depth), and for one in ten by over 0.04 eV (9%). Its effect on the mass differed by under 4% of the mass for nine in ten."], "members": [{"member": "2.08% of the Sn sites (5.7×10²⁰ cm⁻³)", "r²SCAN": 0.35, "TASK": 0.365, "LAK": 0.356}, {"member": "3.12% of the Sn sites (8.6×10²⁰ cm⁻³)", "note": "In HSE06, r²SCAN, TASK and LAK its effect on the Fermi level is uncertain.", "HSE06": 0.363, "r²SCAN": 0.388, "TASK": 0.408, "LAK": 0.392}, {"member": "4.17% of the Sn sites (1.1×10²¹ cm⁻³)", "note": "In HSE06, r²SCAN, TASK and LAK its effect on the Fermi level is uncertain.", "HSE06": 0.392, "r²SCAN": 0.422, "TASK": 0.43, "LAK": 0.426}, {"member": "6.25% of the Sn sites (1.7×10²¹ cm⁻³)", "note": "In TASK and LAK its own states pin the Fermi level, so its carriers are a rough estimate, which is very sensitive to its bonds and the k-mesh. In HSE06, r²SCAN, TASK and LAK its effect on the Fermi level is uncertain. In r²SCAN it mixes so much with the band that its mass is rough.", "HSE06": 0.503, "r²SCAN": 0.642}], "agreement": {"margin": 0.04, "all methods": {"on_each_member's_sign": {"agree": 4, "disagree": 0}, "on_each_pair's_order": {"agree": 3, "disagree": 0, "too_close_to_tell": 2}}, "TASK against r²SCAN": {"on_each_member's_sign": {"agree": 3, "disagree": 0}, "on_each_pair's_order": {"agree": 1, "disagree": 0, "too_close_to_tell": 2}, "mean_difference": 0.0143, "mean_absolute_difference_as_percent_of_the_mean_size": 3.7, "mean_absolute_difference_in_changes_between_members_as_percent_of_their_mean_size": 16.7}, "LAK against r²SCAN": {"on_each_member's_sign": {"agree": 3, "disagree": 0}, "on_each_pair's_order": {"agree": 1, "disagree": 0, "too_close_to_tell": 2}, "mean_difference": 0.00467, "mean_absolute_difference_as_percent_of_the_mean_size": 1.2, "mean_absolute_difference_in_changes_between_members_as_percent_of_their_mean_size": 2.8}, "HSE06 against r²SCAN": {"on_each_member's_sign": {"agree": 3, "disagree": 0}, "on_each_pair's_order": {"agree": 2, "disagree": 0, "too_close_to_tell": 1}, "mean_difference": -0.0647, "mean_absolute_difference_as_percent_of_the_mean_size": 13.4, "mean_absolute_difference_in_changes_between_members_as_percent_of_their_mean_size": 44.9}}}, {"quantity": "the electrons' optical mass over that of the undoped host's rigid bands with as many, less one, in %", "methods_and_checks": ["Plane-wave PAW calculations in VASP 6.6.1 (our patched build) of ordered supercells with the undoped lattice, on r²SCAN's structures (with rVV10 in a layered host), with no spin–orbit coupling. Our own script unfolds their bands onto the host's. Between two shapes of cell, for 120 donors and acceptors in r²SCAN, the dopant's effect on the Fermi level differed by a median of 0.006 eV (2% of its depth), and for one in ten by over 0.04 eV (9%). Its effect on the mass differed by under 4% of the mass for nine in ten."], "members": [{"member": "2.08% of the Sn sites (5.7×10²⁰ cm⁻³)", "r²SCAN": 2.0, "TASK": 2.0, "LAK": 2.0}, {"member": "3.12% of the Sn sites (8.6×10²⁰ cm⁻³)", "note": "In HSE06, r²SCAN, TASK and LAK its effect on the Fermi level is uncertain.", "HSE06": 1.0, "r²SCAN": 3.0, "TASK": 5.0, "LAK": 3.0}, {"member": "4.17% of the Sn sites (1.1×10²¹ cm⁻³)", "note": "In HSE06, r²SCAN, TASK and LAK its effect on the Fermi level is uncertain.", "HSE06": 2.0, "r²SCAN": 4.0, "TASK": 4.0, "LAK": 5.0}, {"member": "6.25% of the Sn sites (1.7×10²¹ cm⁻³)", "note": "In TASK and LAK its own states pin the Fermi level, so its carriers are a rough estimate, which is very sensitive to its bonds and the k-mesh. In HSE06, r²SCAN, TASK and LAK its effect on the Fermi level is uncertain. In r²SCAN it mixes so much with the band that its mass is rough.", "HSE06": 17.0, "r²SCAN": 41.0}], "agreement": {"margin": 8.0, "all methods": {"on_each_member's_sign": {"agree": 1, "disagree": 0, "too_close_to_tell": 3}, "on_each_pair's_order": {"agree": 2, "disagree": 0, "too_close_to_tell": 3}}, "TASK against r²SCAN": {"on_each_member's_sign": {"agree": 0, "disagree": 0, "too_close_to_tell": 3}, "on_each_pair's_order": {"agree": 0, "disagree": 0, "too_close_to_tell": 3}, "mean_difference": 0.667, "mean_absolute_difference_as_percent_of_the_mean_size": null, "mean_absolute_difference_in_changes_between_members_as_percent_of_their_mean_size": null}, "LAK against r²SCAN": {"on_each_member's_sign": {"agree": 0, "disagree": 0, "too_close_to_tell": 3}, "on_each_pair's_order": {"agree": 0, "disagree": 0, "too_close_to_tell": 3}, "mean_difference": 0.333, "mean_absolute_difference_as_percent_of_the_mean_size": null, "mean_absolute_difference_in_changes_between_members_as_percent_of_their_mean_size": null}, "HSE06 against r²SCAN": {"on_each_member's_sign": {"agree": 1, "disagree": 0, "too_close_to_tell": 2}, "on_each_pair's_order": {"agree": 2, "disagree": 0, "too_close_to_tell": 1}, "mean_difference": -9.33, "mean_absolute_difference_as_percent_of_the_mean_size": 58.3, "mean_absolute_difference_in_changes_between_members_as_percent_of_their_mean_size": 57.9}}}, {"quantity": "the rise of the vertical absorption edge with electrons, at the undoped lattice, in eV", "methods_and_checks": ["Plane-wave PAW calculations in VASP 6.6.1 (our patched build) of ordered supercells with the undoped lattice, on r²SCAN's structures (with rVV10 in a layered host), with no spin–orbit coupling. Our own script unfolds their bands onto the host's. None of these functionals has the carriers' dynamical screening, which narrows a real doped crystal's gap, and only the hybrid has part of their exchange. The rise of the absorption edge, or of the Fermi level over the valence edge, missed our check: for 10 donors in oxides and GaN, HSE06's was always above the measured one, by a median of 0.24 eV, or 82%, and the meta-GGAs' by 0.23 to 0.29 eV. It had the right order in 39 of the 41 pairs of one lab's samples that differ by over 0.05 eV."], "members": [{"member": "2.08% of the Sn sites (5.7×10²⁰ cm⁻³)", "r²SCAN": 1.058, "TASK": 0.983, "LAK": 1.019}, {"member": "3.12% of the Sn sites (8.6×10²⁰ cm⁻³)", "note": "In HSE06, r²SCAN, TASK and LAK its effect on the Fermi level is uncertain.", "HSE06": 1.284, "r²SCAN": 1.324, "TASK": 1.236, "LAK": 1.282}, {"member": "4.17% of the Sn sites (1.1×10²¹ cm⁻³)", "note": "In HSE06, r²SCAN, TASK and LAK its effect on the Fermi level is uncertain.", "HSE06": 1.505, "r²SCAN": 1.55, "TASK": 1.466, "LAK": 1.505}, {"member": "6.25% of the Sn sites (1.7×10²¹ cm⁻³)", "note": "In TASK and LAK its own states pin the Fermi level, so its carriers are a rough estimate, which is very sensitive to its bonds and the k-mesh. In HSE06, r²SCAN, TASK and LAK its effect on the Fermi level is uncertain. In r²SCAN it mixes so much with the band that its mass is rough.", "HSE06": 1.794, "r²SCAN": 1.838, "TASK": 1.645, "LAK": 1.721}], "agreement": {"margin": 0.03, "all methods": {"on_each_member's_sign": {"agree": 4, "disagree": 0}, "on_each_pair's_order": {"agree": 6, "disagree": 0}}, "TASK against r²SCAN": {"on_each_member's_sign": {"agree": 4, "disagree": 0}, "on_each_pair's_order": {"agree": 6, "disagree": 0}, "mean_difference": -0.11, "mean_absolute_difference_as_percent_of_the_mean_size": 7.6, "mean_absolute_difference_in_changes_between_members_as_percent_of_their_mean_size": 14.0}, "LAK against r²SCAN": {"on_each_member's_sign": {"agree": 4, "disagree": 0}, "on_each_pair's_order": {"agree": 6, "disagree": 0}, "mean_difference": -0.0608, "mean_absolute_difference_as_percent_of_the_mean_size": 4.2, "mean_absolute_difference_in_changes_between_members_as_percent_of_their_mean_size": 9.2}, "HSE06 against r²SCAN": {"on_each_member's_sign": {"agree": 3, "disagree": 0}, "on_each_pair's_order": {"agree": 3, "disagree": 0}, "mean_difference": -0.043, "mean_absolute_difference_as_percent_of_the_mean_size": 2.7, "mean_absolute_difference_in_changes_between_members_as_percent_of_their_mean_size": 1.0}}}, {"quantity": "the lattice's mean linear strain over the dopants' density, in Å³", "methods_and_checks": ["r²SCAN in VASP 6.6.1 (our patched build): the stress of an ordered supercell, relaxed at the undoped lattice, over the host's stiffness. Against measured lattices, for 17 dopants in Si, Ge, diamond, GaAs, GaSb and two oxides, the median error in the strain over the dopants' density was 0.25 Å³, or 9%, with every sign right, which passed our check. In those oxides, Nb's in SrTiO₃ was 1% too large, and Sn's in In₂O₃ 37% too small. It has no layered host."], "members": [{"member": "2.08% of the Sn sites (5.7×10²⁰ cm⁻³)", "r²SCAN": 1.88}, {"member": "3.12% of the Sn sites (8.6×10²⁰ cm⁻³)", "note": "In HSE06, r²SCAN, TASK and LAK its effect on the Fermi level is uncertain.", "r²SCAN": 1.85}, {"member": "4.17% of the Sn sites (1.1×10²¹ cm⁻³)", "note": "In HSE06, r²SCAN, TASK and LAK its effect on the Fermi level is uncertain.", "r²SCAN": 1.78}, {"member": "6.25% of the Sn sites (1.7×10²¹ cm⁻³)", "note": "In TASK and LAK its own states pin the Fermi level, so its carriers are a rough estimate, which is very sensitive to its bonds and the k-mesh. In HSE06, r²SCAN, TASK and LAK its effect on the Fermi level is uncertain. In r²SCAN it mixes so much with the band that its mass is rough.", "r²SCAN": 1.69}]}]}